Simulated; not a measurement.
{"formula": "Ta3W2Ir", "space_group": "P4/mmm", "property": "plasma frequency and Fermi velocity", "method": {"name": "r²SCAN", "program": "The DFT code and BoltzTraP2 26.3.1", "known_error": "In our tests on 28 metals, its plasma frequencies missed the measured ones by 13% in the median and were mostly too high, most of all in the magnets Fe and FeSn, at 1.7 and 2.6 times the measured."}, "notes": ["BoltzTraP2 interpolated the bands from 1265 irreducible k-points. The sums over the Fermi surface are at 300 K, without spin–orbit coupling. The plasma frequency is Drude's, unscreened. All electrons are taken to have one mean free path λ, which isn't calculated. Correlations that make electrons heavier are left out."], "structure": {"cell": {"a": 3.231, "c": 9.548}, "sites": [["Ta", "1a", 0, 0, 0], ["Ta", "2g", 0, 0, 0.3331], ["W", "2h", 0.5, 0.5, 0.1704], ["Ir", "1d", 0.5, 0.5, 0.5]], "relaxed_in": "r²SCAN", "starting_structure": "a calculated one from the Alexandria database"}, "values": {"plasma_frequency_eV": 4.83, "rms_fermi_velocity_1e5_m_per_s": 4.4, "resistivity_times_mean_free_path_1e-16_ohm_m2": 10.6, "lowest_plasma_frequency_eV": 4.34, "highest_plasma_frequency_eV": 5.05, "resistivity_times_mean_free_path_along_best_axis_1e-16_ohm_m2": 9.68, "resistivity_times_mean_free_path_along_worst_axis_1e-16_ohm_m2": 12.9}, "ground_state": {"method": "r²SCAN", "program": "dft", "energy_above_hull_meV_per_atom": 82, "magnetic_order": "none"}, "notes_on_the_results": {"notes": ["The plasma frequency is 5.05 eV in the ab plane and 4.34 along c, with a root mean square of 4.83. On their own k-mesh, these sums have 0.76 states per eV and atom at the Fermi level.", "The resistivity times λ is 9.68 × 10⁻¹⁶ Ω m² in the ab plane and 12.9 along c, with a harmonic mean of 10.6."]}, "run_times": {"this_property": ["r²SCAN single point with band energies, 5 runs (6 atoms, 432 k-points): from 9 s (bands at 84 k-points) to 21 s (bands at 320 k-points) on 4 vCPUs (AMD EPYC), summing to 86 s.", "r²SCAN single point with band energies, 2 runs (6 atoms, 432 k-points): 7 s (bands at 480 k-points) and 12 s (bands at 1,265 k-points) on 16 vCPUs (AMD EPYC).", "BoltzTraP2, band interpolation and Boltzmann transport, 4 runs (6 atoms, 7 bands): from 5 s (84 irreducible k-points) to 16 s (1,265 irreducible k-points) on 4 vCPUs (Intel Xeon), summing to 34 s.", "Together these used 13 vCPU-minutes."]}}